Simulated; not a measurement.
{"material": "amorphous Nb₂O₅", "defect": "electrons trapped by the film itself, singly and as a closed-shell pair", "method": "These results are calculated by density functional theory, in the hybrid HSE06 unless a key names another functional. The film is modelled by 6 periodic cells, with no surface, which were chosen from 8 for a low energy and a wide gap. First the learned potential PET-MAD-S 1.6 quenched them from the melt at about 60 K/ps, with springs to keep hot anions from pairing. r²SCAN then aged each by keeping whichever of over 100 local disturbances lowered it, and r²SCAN+rVV10 relaxed it to zero stress. Plain r²SCAN then relaxed its atoms once more. Each site is one cell, with the deepest trap that was found in it at each charge. A pair can lie elsewhere than a single carrier, or switch several bonds, so U needn't be one trap's. Our plane-wave PAW DFT code relaxed each charge at fixed volume and spin, first in r²SCAN (500 eV) from distorted starts and from the neighbouring charges' structures, and then in HSE06 (450 eV) from the best of those, at Γ. Spin–orbit coupling and zero-point motion are left out. Charged cells have Kumagai and Oba's correction, and vertical levels that of Gake et al., both in our own code, with the film's dielectric constants from perturbation theory in r²SCAN, at Γ in one to three of its cells.", "known_error": "In our tests, mostly on vacancies, H and main-group guests in oxides and nitrides, a site's thermodynamic level in HSE06 moved by 0.05 eV in VASP at the same structures (root mean square), by 0.2 in a cell four times as large, and by 0.2 with 60% more starts, which moved a mean of six sites by 0.1. Most hardly moved, and a few by 1 eV or more. Those starts moved HSE06's vertical levels by 0.4 eV, and formation energies in both HSE06 and r²SCAN by 0.2, apart from two sites in Si₃N₄. Where we compared them, HSE06's gaps of such cells lay from about 1.5 eV under measured ones (SiO₂ and AlN) to about 1 over (Nb₂O₅), so whether a level near an edge is in a real film's gap isn't settled.", "check_against_measurements": "In HSE06, eleven vertical levels in amorphous oxides were 0.9 eV from measured absorption, photoemission and detrapping energies (root mean square), which misses our bar of 0.6, though an absorption also has the attraction that these leave out. The error in a change was 1.2 eV, against 2.1 for predicting none. HSE06's thermodynamic levels in two silicate glasses failed against redox potentials in melts: under 80% of pairs were in order, and changes were worse than predicting none. A melt compensates each charge and these cells don't, and the errors follow the defect's charge, by about 1 eV for each unit.", "warnings": ["Some of these results are doubtful; see the notes after them."], "definitions": "A level is the Fermi level at which two relaxed charges are equal in energy, whatever barrier lies between them. A vertical level keeps the atoms of its first charge, and has no attraction between electron and hole. Each method's edges are its own highest filled and lowest empty levels of the same cell with nothing added. They can be tail states, and they and the film's own traps can lie on the miscoordinated atoms that a fast quench leaves. U is the level at which a charge gains an electron less that at which it loses one. A carrier counts as spread if under about half of it lies in a sphere of 15 atoms' volume. So small a cell can't hold a shallow, hydrogen-like state. A state with no unpaired electron is spin-restricted. Each method has its own state of each charge, which is the lowest that it found, except that one with a spread carrier has to be 0.7 eV lower to count. Charges that weren't tried can be lower, as the film itself can trap further carriers. A bond is any contact within 0.45 Å of the covalent radii's sum that no third atom bridges at over 80°. An atom's spin or share is that in its Voronoi cell.", "charges_tried": ["0", "−1", "−2"], "site": "6 of 6", "the_host_cells_atoms_by_number_of_bonds_in_r2scan": {"Nb": {"5": 9, "6": 20, "7": 1}, "O": {"2": 53, "3": 22}}, "structure_before_relaxing_made_from_the_r2scan_host": {"lattice_angstrom": [[11.808, 0.078, 0.172], [0.081, 12.061, 0.189], [0.17, 0.193, 11.564]], "positions_angstrom": {"Nb1": [1.4, 2.1, 8.36], "Nb2": [10.5, 6.53, 1.92], "Nb3": [9.65, 1.28, 10.69], "Nb4": [4.35, 5.59, 1.29], "Nb5": [10.53, -0.18, 7.41], "Nb6": [2.66, 8.62, 11.53], "Nb7": [7.25, 11.59, 5.54], "Nb8": [3.78, 3.42, 11.04], "Nb9": [8.13, 6.07, 8.19], "Nb10": [0.38, 10.86, 0.09], "Nb11": [7.42, 11.78, 2.17], "Nb12": [10.66, 3.67, 7.76], "Nb13": [3.9, 12.07, 6.89], "Nb14": [3.47, 6.8, 9.14], "Nb15": [1.7, 10.19, 8.16], "Nb16": [0.68, 6.82, 7.58], "Nb17": [5.21, 10.24, 10.02], "Nb18": [7.76, 9.81, 8.14], "Nb19": [9.31, 5.23, 4.68], "Nb20": [3.85, 11.84, 0.8], "Nb21": [2.68, 10.87, 4.25], "Nb22": [6.18, 6.66, 3.49], "Nb23": [5.4, 8.5, 6.5], "Nb24": [10.26, 8.27, 10.38], "Nb25": [0.39, 8.08, 4.06], "Nb26": [10.78, 11.49, 3.69], "Nb27": [6.91, 3.83, 10.69], "Nb28": [8.99, 3.09, 1.9], "Nb29": [7.23, 8.33, 1.03], "Nb30": [9.76, 2.01, 5.07], "O31": [9.65, 0.31, 9.01], "O32": [8.76, 11.16, 7.08], "O33": [6.53, 8.37, 2.99], "O34": [4.56, 5.55, 3.13], "O35": [7.86, 4.0, 0.78], "O36": [9.3, 9.25, 8.92], "O37": [8.95, 4.15, 8.1], "O38": [3.13, 1.52, 7.48], "O39": [3.54, 11.09, 2.6], "O40": [8.52, 8.05, 11.17], "O41": [2.12, 8.45, 7.82], "O42": [8.92, 11.32, 3.78], "O43": [4.06, 8.52, 9.94], "O44": [11.63, 10.32, 7.73], "O45": [5.38, 2.93, 10.02], "O46": [1.07, 11.57, 3.88], "O47": [8.59, 12.14, 0.4], "O48": [10.52, 1.47, 3.41], "O49": [10.65, 0.1, 5.48], "O50": [1.2, 9.24, 1.0], "O51": [8.76, 3.35, 3.97], "O52": [7.39, 7.77, 7.79], "O53": [10.42, 3.85, 5.63], "O54": [1.55, 10.18, 10.07], "O55": [5.68, 9.51, 8.2], "O56": [1.85, -0.2, 0.31], "O57": [0.6, 7.28, 5.76], "O58": [7.88, 1.55, 2.22], "O59": [11.63, 7.89, 9.05], "O60": [11.06, 9.59, 4.28], "O61": [0.93, 3.16, 7.03], "O62": [9.0, 7.5, 2.02], "O63": [0.61, 0.41, 8.04], "O64": [2.15, 5.81, 8.1], "O65": [5.83, 7.07, 5.28], "O66": [11.31, 5.48, 7.65], "O67": [4.27, 9.58, 5.63], "O68": [11.33, 2.8, 9.3], "O69": [7.06, 9.7, 6.09], "O70": [6.43, 11.58, 3.91], "O71": [2.22, 11.02, 6.42], "O72": [6.16, 9.24, 11.4], "O73": [7.09, 10.8, 9.58], "O74": [10.04, 2.34, 0.6], "O75": [3.72, 12.33, 5.03], "O76": [10.76, 6.7, 0.09], "O77": [7.69, 5.64, 3.65], "O78": [3.58, 10.91, 8.48], "O79": [8.21, 2.59, 10.23], "O80": [10.92, 9.77, 11.18], "O81": [10.13, 4.73, 2.36], "O82": [9.44, 6.61, 9.2], "O83": [2.89, 4.44, 0.81], "O84": [3.63, 1.73, 0.57], "O85": [8.56, 5.84, 6.23], "O86": [6.29, 6.77, 12.87], "O87": [10.43, 6.61, 4.22], "O88": [5.85, 12.08, 6.72], "O89": [8.09, 1.23, 5.4], "O90": [7.86, 10.03, 1.57], "O91": [5.8, 11.97, 1.4], "O92": [12.19, 7.25, 2.57], "O93": [4.55, 7.18, 7.61], "O94": [3.89, 10.16, 11.7], "O95": [3.44, 7.24, 1.1], "O96": [5.35, 4.08, 0.52], "O97": [11.53, 12.59, 11.05], "O98": [1.99, 9.0, 4.07], "O99": [11.13, 11.21, 1.91], "O100": [4.16, 5.46, 10.14], "O101": [2.41, 2.93, 9.84], "O102": [6.97, 5.29, 9.54], "O103": [1.99, 7.28, 10.41], "O104": [4.86, 12.02, 10.57], "O105": [10.28, 1.85, 7.01]}}, "gap_in_hse06_ev": 4.32, "gap_in_r2scan_ev": 3.23, "levels": [{"charges": "0/−1", "above_valence_edge_in_hse06_ev": 3.94, "below_conduction_edge_in_hse06_ev": 0.38, "above_valence_edge_in_r2scan_ev": 3.17}, {"charges": "−1/−2", "above_valence_edge_in_hse06_ev": 4.07, "below_conduction_edge_in_hse06_ev": 0.24, "above_valence_edge_in_r2scan_ev": 3.24}, {"charges": "0/−2", "above_valence_edge_in_hse06_ev": 4.01, "below_conduction_edge_in_hse06_ev": 0.31, "above_valence_edge_in_r2scan_ev": 3.21}], "vertical_levels": [{"from_charge": "−1", "to_charge": "0", "above_valence_edge_in_hse06_ev": 2.96, "below_conduction_edge_in_hse06_ev": 1.36}, {"from_charge": "−2", "to_charge": "−1", "above_valence_edge_in_hse06_ev": 3.06, "below_conduction_edge_in_hse06_ev": 1.26}], "u_by_charge_in_hse06_ev": {"−1": 0.13}, "states_in_hse06": [{"charge": "0", "unpaired_electrons": 0, "lowest_of_the_charges_tried_at_fermi_levels": "below 3.94 eV", "unpaired_electrons_tried_in_either_method": [0], "starts": {"HSE06": 1, "r²SCAN": 2}, "largest_force_ev_per_angstrom": 0.04, "relaxed_positions_of_atoms_that_moved_over_0.15_angstrom": {"Nb7": [7.21, 11.65, 5.71], "O42": [9.08, 11.35, 3.51], "O70": [6.59, 11.58, 4.01], "O99": [11.35, 11.23, 1.92]}}, {"charge": "−1", "unpaired_electrons": 1, "carriers": "bound", "lowest_of_the_charges_tried_at_fermi_levels": "above 3.94 eV and below 4.07 eV", "correction_included_in_hse06_ev": 0.03, "atoms_with_most_spin": [{"atom": "Nb7", "spin": 0.7, "bonds": "O at 1.84, O at 2.02, O at 2.02, O at 2.09, O at 2.16, O at 2.29 Å"}], "other_minima": [{"uncorrected_energy_over_this_in_hse06_ev": 0.15, "unpaired_electrons": 1}, {"uncorrected_energy_over_this_in_hse06_ev": 0.19, "unpaired_electrons": 1}], "unpaired_electrons_tried_in_either_method": [1], "starts": {"HSE06": 7, "r²SCAN": 8}, "largest_force_ev_per_angstrom": 0.01, "relaxed_positions_of_atoms_that_moved_over_0.15_angstrom": {"Nb1": [1.53, 2.12, 8.21], "Nb3": [9.54, 1.18, 10.72], "Nb7": [7.4, 11.55, 5.5], "Nb9": [8.17, 6.05, 8.34], "Nb13": [4.03, 12.02, 6.85], "Nb19": [9.09, 5.17, 4.81], "Nb21": [2.64, 11.06, 4.25], "Nb22": [6.02, 6.63, 3.52], "Nb25": [0.52, 8.24, 4.06], "O34": [4.41, 5.54, 3.08], "O37": [9.09, 4.17, 8.27], "O46": [1.05, 11.75, 3.87], "O52": [7.43, 7.73, 7.94], "O53": [10.3, 3.86, 5.71], "O61": [1.0, 3.15, 6.88], "O62": [8.85, 7.32, 2.04], "O65": [5.56, 7.11, 5.24], "O67": [4.35, 9.72, 5.79], "O68": [11.56, 2.9, 9.23], "O69": [7.1, 9.59, 6.19], "O76": [10.79, 6.85, 0.21], "O77": [7.46, 5.54, 3.79], "O81": [10.17, 4.65, 2.07], "O82": [9.47, 6.59, 9.35], "O85": [8.39, 5.77, 6.38], "O87": [10.19, 6.43, 4.2], "O92": [12.1, 7.24, 2.74], "O98": [2.12, 9.13, 4.04]}}, {"charge": "−2", "unpaired_electrons": 0, "carriers": "bound", "lowest_of_the_charges_tried_at_fermi_levels": "above 4.07 eV", "correction_included_in_hse06_ev": 0.08, "trapped_pairs": [{"what": "a pair of electrons", "mainly_on": [{"atom": "Nb22", "share": 0.27, "bonds": "O at 1.87, O at 1.89, O at 1.96, O at 2.04, O at 2.15 Å"}, {"atom": "Nb29", "share": 0.23, "bonds": "O at 1.94, O at 1.99, O at 2.01, O at 2.02, O at 2.05, O at 2.07 Å"}]}], "unpaired_electrons_tried_in_either_method": [0], "starts": {"HSE06": 1, "r²SCAN": 10}, "largest_force_ev_per_angstrom": 0.04, "relaxed_positions_of_atoms_that_moved_over_0.15_angstrom": {"Nb7": [7.22, 11.68, 5.73], "Nb17": [5.33, 10.02, 10.16], "Nb22": [6.13, 6.7, 3.34], "Nb29": [7.25, 8.18, 1.33], "O33": [6.06, 8.51, 2.89], "O42": [9.1, 11.41, 3.56], "O48": [10.69, 1.52, 3.48], "O55": [5.73, 9.4, 8.3], "O57": [0.48, 7.37, 5.81], "O65": [5.92, 7.24, 5.22], "O70": [6.6, 11.61, 4.04], "O86": [6.18, 6.73, 12.76], "O90": [7.77, 10.01, 1.71], "O99": [11.34, 11.24, 1.93], "O100": [4.12, 5.35, 10.02], "O104": [5.01, 11.87, 10.68]}}], "notes_on_the_results": {"warnings": ["A later check found that this learned potential's quench tends to leave Nb₂O₅ too open. We haven't tested how that affects the defects."]}}